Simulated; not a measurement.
{"formula": "Tl2AgCrS4", "space_group": "C2/c", "property": "orbital make-up of the electronic states", "method": {"name": "r²SCAN+rVV10, with Löwdin's projections of the states", "program": "our DFT code", "known_error": "In our tests on 61 crystals, our DFT code and VASP agreed within 0.05 eV on a centre and 1 point on a share nine times in ten, but another choice of orbitals often changes a share by 10 to 60% of itself, and typically moves a centre by 0.1 eV, or by 0.3 for an early metal's d and 0.7 for a metal's p."}, "notes": ["Our DFT code projects the states on free atoms' orbitals, made orthogonal by Löwdin's method, and our own script averages over energy, so counts and shares are approximate.", "A shell's centre is the mean energy of the middle 80% of its filled states, over all its element's atoms, and its marks are the means around their 10% and 90% points. Its count includes its share of the bonds, so a formally empty shell has one too.", "Energies are from the Fermi level, and states are counted down to −12 eV, or −17 for Tl 6s, Tl 6p, Cr 3d and S 3p. A shell may have gaps between its marks, so its centre is a mean and needn't be a level. Weight in a distant band can pull a mark far out, and the centre too.", "Densities of states are of both spins, and are converged to about 5%, except beside narrow peaks and in dips. Those at the Fermi level are averaged over about 0.1 eV, so beside a steep edge they take in its tail.", "The rest of the states lies in shells that aren't named, such as most elements' outer s, or in no orbital, as between the atoms. Most metals' empty p shells aren't projected on, so their neighbours' counts and shares take in part of that weight.", "These states are calculated without spin–orbit coupling, which would split Tl 6p.", "The remaining notes are on the crystal's structure and ground state.", "Without a U, r²SCAN+rVV10 can turn an insulating sulfide or selenide with moments into a metal, as r²SCAN did GaV₄S₈ in our tests, though most such metals had no gap in HSE06 either.", "r²SCAN+rVV10 can give a metal moments that are too large, or that the real one lacks, and can choose the wrong order."], "structure": {"cell": {"a": 12.716, "b": 5.844, "c": 11.915, "beta": 117.54}, "sites": [["Tl", "8f", 0.1932, 0.0937, 0.1084], ["Ag", "4e", 0, 0.4055, 0.25], ["Cr", "4e", 0, 0.9042, 0.25], ["S", "8f", 0.0247, 0.2916, 0.6123], ["S", "8f", 0.1581, 0.1017, 0.3514]], "relaxed_in": "r²SCAN+rVV10", "starting_structure": "a calculated one from the Alexandria database"}, "values": {"filled_shells": {"Tl 6s": {"electrons_per_atom": 1.9, "centre_eV": -4.54, "lower_mark_eV": -6.3, "upper_mark_eV": -1.5}, "Tl 6p": {"electrons_per_atom": 1.0, "centre_eV": null, "lower_mark_eV": null, "upper_mark_eV": -1.2}, "Ag 4d": {"electrons_per_atom": 9.7, "centre_eV": -4.08, "lower_mark_eV": -5.1, "upper_mark_eV": -2.0}, "Cr 3d": {"electrons_per_atom": 4.9, "centre_eV": -3.01, "lower_mark_eV": -6.6, "upper_mark_eV": -0.7}, "S 3p": {"electrons_per_atom": 4.5, "centre_eV": -2.96, "lower_mark_eV": -5.3, "upper_mark_eV": -1.0}}, "states_at_the_fermi_level_per_eV_per_atom": 0.25, "mean_states_per_eV_per_atom_in_ranges_from_the_fermi_level": {"−1.5 to 0 eV": 0.53, "−0.3 to 0 eV": 0.24, "0 to 0.3 eV": 0.23, "0 to 1.5 eV": 0.23}, "shares_at_the_fermi_level_percent": {"Cr 3d": 43, "S 3p": 42, "Tl 6p": 6, "Ag 4d": 3, "Tl 6s": 2, "the rest": 3}, "states_at_the_fermi_level_per_eV_per_atom_of_its_element": {"Tl 6s": 0.024, "Tl 6p": 0.058, "Ag 4d": 0.069, "Cr 3d": 0.86, "S 3p": 0.21}}, "ground_state": {"method": "r²SCAN+rVV10", "program": "our DFT code", "energy_above_hull_meV_per_atom": 87, "magnetic_order": "ferromagnetic"}, "notes_on_the_results": {"notes": ["Part of Tl 6p lies far down, among the s bands, which pull its lower mark down to −13.1 eV, and can pull its centre too, which comes out at −5.00 eV, so neither is given as a value.", "Within 1.5 eV of the Fermi level the density of states, per eV and atom and averaged over about 0.1 eV, is highest (0.99) at −1.35 eV. It stays above half of that from −1.88 to −0.83 eV, which reaches beyond those 1.5 eV. Within 1.5 eV of the Fermi level it is lowest (0.010) at +0.90 eV.", "The remaining notes are on the crystal's structure and ground state.", "The crystal's relaxation began in space group Fddd with 16 atoms in the primitive cell, and didn't keep that symmetry."]}, "run_times": {"this_property": ["Our DFT code, r²SCAN+rVV10 single point with density of states (64 atoms, 54 k-points, 198-point k-mesh for the density of states, spin-polarised): 14 min on 16 vCPUs (AMD EPYC)."]}}